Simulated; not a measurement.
{"formula": "BaZn2Sn2", "space_group": "P4/nmm", "property": "phonon spectrum", "method": {"name": "harmonic phonons by finite displacements in r²SCAN", "program": "The DFT code for the forces and phonopy 4.13 for the interpolation, with our own scripts for the force constants and sums", "known_error": "In our tests on crystals that r²SCAN makes metals without moments, the entropy at 298 K was typically 2% from the measured one and at worst 13% too low (13 crystals), the highest optical frequency at Γ, without any longitudinal shift, typically 4% and at worst 14% (14), and the zone's boundary wasn't tested."}, "notes": ["The force constants are from frozen waves at 6 distinct wavevectors, on a superlattice that is at least 9 Å across. The softest waves were calculated again with more k-points.", "The electrons are smeared by 0.15 eV, which weakens any anomaly that comes from the Fermi surface.", "The sums over the modes are given whether or not the crystal survives to each temperature, and leave out anharmonicity, thermal expansion and the electrons' part.", "The k-points can move a metal's low modes far: in our tests a denser mesh raised one by half in one metal, and made a large imaginary one real in another.", "An instability that the Fermi surface causes between the calculated wavevectors could be missed, as could a weak one to a uniform strain.", "The Debye temperature is that of a Debye spectrum with the same mean frequency, and can lie far from the usual one, which rests on the sound waves.", "The dispersion's lines are in the reciprocal axes of the conventional cell, and run from Γ up to the wave that doubles the primitive cell. A point with * is interpolated, which is least sure for the lowest branches, and can make a real mode imaginary. On a superlattice under 10 Å across, a low mode with * can be off by half or more, as one was in our test of HfVGe.", "The values leave out spin–orbit coupling."], "caution": "Some of these results are doubtful; see the notes after them.", "values": {"has_imaginary_modes": null, "highest_frequency_cm-1": 184, "optical_frequencies_at_gamma_cm-1": [16, 16, 56, 56, 57, 57, 75, 80, 80, 83, 93, 93, 99, 101, 111, 114, 122, 122, 134, 134, 138, 138, 151, 151, 155, 176, 181], "frequencies_at_zone_boundary_cm-1": {"Z": [11, 11, 32, 32, 45, 45, 48, 51, 58, 58, 84, 84, 90, 90, 90, 92, 102, 117, 122, 122, 126, 136, 136, 138, 138, 148, 152, 152, 179, 184], "M": [54, 54, 65, 65, 78, 78, 80, 80, 83, 83, 85, 85, 87, 87, 107, 107, 109, 109, 121, 121, 128, 128, 136, 136, 144, 144, 152, 152, 184, 184], "X": [55, 55, 56, 56, 63, 63, 73, 73, 77, 77, 83, 83, 91, 91, 99, 99, 108, 108, 132, 132, 133, 133, 135, 135, 144, 144, 146, 146, 183, 183], "R": [56, 56, 57, 57, 62, 62, 65, 65, 79, 79, 83, 83, 90, 90, 100, 100, 113, 113, 128, 128, 132, 132, 136, 136, 144, 144, 146, 146, 183, 183], "A": [65, 65, 69, 69, 71, 71, 74, 74, 81, 81, 85, 85, 87, 87, 109, 109, 113, 113, 121, 121, 125, 125, 138, 138, 142, 142, 150, 150, 184, 184]}, "dispersion_cm-1": {"(ζ, 0, 0)": {"ζ = 0": [0, 0, 0, 16, 16, 56, 56, 57, 57, 75, 80, 80, 83, 93, 93, 99, 101, 111, 114, 122, 122, 134, 134, 138, 138, 151, 151, 155, 176, 181], "ζ = 1/4*": [37, 39, 40, 49, 61, 61, 62, 62, 66, 79, 80, 83, 85, 89, 90, 97, 107, 109, 116, 125, 130, 137, 137, 137, 140, 145, 149, 152, 179, 182], "ζ = 1/2": [55, 55, 56, 56, 63, 63, 73, 73, 77, 77, 83, 83, 91, 91, 99, 99, 108, 108, 132, 132, 133, 133, 135, 135, 144, 144, 146, 146, 183, 183]}, "(ζ, ζ, 0)": {"ζ = 0": [0, 0, 0, 16, 16, 56, 56, 57, 57, 75, 80, 80, 83, 93, 93, 99, 101, 111, 114, 122, 122, 134, 134, 138, 138, 151, 151, 155, 176, 181], "ζ = 1/4*": [45, 50, 52, 59, 67, 67, 73, 76, 78, 78, 79, 85, 87, 89, 89, 95, 106, 112, 115, 125, 131, 132, 138, 141, 143, 143, 145, 154, 181, 183], "ζ = 1/2": [54, 54, 65, 65, 78, 78, 80, 80, 83, 83, 85, 85, 87, 87, 107, 107, 109, 109, 121, 121, 128, 128, 136, 136, 144, 144, 152, 152, 184, 184]}, "(0, 0, ζ)": {"ζ = 0": [0, 0, 0, 16, 16, 56, 56, 57, 57, 75, 80, 80, 83, 93, 93, 99, 101, 111, 114, 122, 122, 134, 134, 138, 138, 151, 151, 155, 176, 181], "ζ = 1/4*": [7, 7, 24, 24, 26, 51, 51, 59, 59, 67, 82, 82, 86, 92, 92, 97, 100, 115, 119, 122, 122, 135, 135, 138, 138, 151, 152, 152, 178, 182], "ζ = 1/2": [11, 11, 32, 32, 45, 45, 48, 51, 58, 58, 84, 84, 90, 90, 90, 92, 102, 117, 122, 122, 126, 136, 136, 138, 138, 148, 152, 152, 179, 184]}}, "density_of_states": {"bin_width_cm-1": 10, "percent_of_modes": [0, 0, 1, 2, 4, 7, 9, 10, 14, 7, 5, 3, 8, 11, 10, 4, 0, 1, 6]}, "mean_frequency_cm-1": 104, "mean_frequency_by_element_cm-1": {"Ba": 82, "Zn": 115, "Sn": 103}, "debye_temperature_of_the_mean_frequency_K": 199, "widest_gap_cm-1": 21, "branch_groups": [{"branches": 28, "range_cm-1": [0, 155], "kinetic_energy_percent": {"Sn": 40, "Zn": 38, "Ba": 21}}, {"branches": 2, "range_cm-1": [176, 184], "kinetic_energy_percent": {"Zn": 63, "Sn": 37}}], "zero_point_energy_meV_per_atom": 19.3, "vibrational_free_energy_meV_per_atom": {"50 K": 18, "100 K": 11, "200 K": -18, "298 K": -59, "600 K": -228, "1000 K": -512}, "vibrational_entropy_J_per_K_mol_atoms": {"50 K": 7.5, "100 K": 19.4, "200 K": 34.9, "298 K": 44.5, "600 K": 61.7, "1000 K": 74.4}, "isochoric_heat_capacity_J_per_K_mol_atoms": {"50 K": 13.0, "100 K": 20.5, "200 K": 23.7, "298 K": 24.4, "600 K": 24.8, "1000 K": 24.9}, "isochoric_specific_heat_at_298_K_J_per_g_K": 0.241, "mean_on_site_force_constant_N_per_m": {"Ba": 58, "Zn": 57, "Sn": 85}, "rms_displacement_along_one_axis_at_298_K_Å": null, "rms_displacement_along_one_axis_at_0_K_Å": null, "rms_displacement_by_axis_at_298_K_Å": null}, "structure": {"origin_choice": 2, "cell": {"a": 4.765, "c": 11.27}, "sites": [["Ba", "2c", 0.25, 0.25, 0.2421], ["Zn", "2a", 0.75, 0.25, 0], ["Zn", "2c", 0.25, 0.25, 0.6346], ["Sn", "2b", 0.75, 0.25, 0.5], ["Sn", "2c", 0.25, 0.25, 0.8723]], "relaxed_in": "r²SCAN", "starting_structure": "a measured one from the Crystallography Open Database"}, "ground_state": {"method": "r²SCAN", "program": "dft", "energy_above_hull_meV_per_atom": 0, "magnetic_order": "none"}, "notes_on_the_results": {"notes": ["The mode of 11 cm⁻¹ at Z is within the calculation's noise of zero, and so might be imaginary.", "The zone's boundary is listed only where a wave doubles the cell. The softest mode there has 62% of its kinetic energy on Sn, 23% on Zn and 14% on Ba, and moves the atoms mostly perpendicular to c. Sn moves furthest.", "A mode at Γ or on the zone's boundary is too soft, beside the calculation's noise, to be sure of its frequency or that it's real, so the displacements are unsettled and may be far off, and the sums at 50 to 200 K are less sure than the rest."]}, "run_times": {"this_property": ["r²SCAN single point (10 atoms, 256 k-points): 14 s on 4 vCPUs (AMD EPYC).", "r²SCAN single point, 35 runs: from 10 s (10 atoms, 256 k-points) to 3.6 min (20 atoms, 400 k-points) on 16 vCPUs, summing to 33 min.", "phonopy, phonon spectrum and thermal properties from given force constants (10 atoms): 2 s on 4 vCPUs (AMD EPYC).", "phonopy, phonon density of states from given force constants (10 atoms): 1 s on 4 vCPUs (AMD EPYC).", "phonopy, phonon dispersion from given force constants (10 atoms): 2 s on 4 vCPUs (AMD EPYC).", "Together these used 8.9 vCPU-hours."]}}